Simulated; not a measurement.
{"formula": "C12H21CuN2Si", "space_group": "P-1", "property": "electric field gradients and quadrupole couplings", "method": {"name": "r²SCAN+rVV10", "program": "dft", "known_error": "In our tests on 74 crystals, 83 quadrupole couplings of various elements lay typically 10% from the measured ones, and within 25% four times in five, though small ones can be far off."}, "notes": ["The gradients are for atoms at rest. Vzz is the tensor's principal value of largest size. A coupling is the size of eQVzz/h, for the isotope's tabulated quadrupole moment Q (Stone, IAEA, INDC(NDS)-0833, 2021). A site's number counts its element's sites in the structure's order.", "Our tests had no ²H, and no ¹⁴N in a molecule. Where water or a CH₃, NH₃ or NH₄ group turns, a measured coupling is an average, and can be far smaller.", "The remaining notes are on the crystal's structure and ground state.", "In a crystal of molecules, the gap in r²SCAN+rVV10 was typically 35 to 45% narrower than by G₀W₀ in our tests."], "caution": "Some of these results are doubtful; see the notes after them.", "values": {"sites": {"N1": {"Vzz_1e21_V_per_m2": -6.59, "asymmetry": 0.81, "isotope": "14N", "quadrupole_coupling_size_MHz": 3.26, "highest_NQR_line_MHz": 3.1}, "N2": {"Vzz_1e21_V_per_m2": -6.28, "asymmetry": 0.74, "isotope": "14N", "quadrupole_coupling_size_MHz": 3.11, "highest_NQR_line_MHz": 2.9}, "H1": {"Vzz_1e21_V_per_m2": 2.84, "asymmetry": 0.03, "isotope": "2H", "quadrupole_coupling_size_MHz": 0.196, "highest_NQR_line_MHz": 0.149}, "H2": {"Vzz_1e21_V_per_m2": 2.74, "asymmetry": 0.02, "isotope": "2H", "quadrupole_coupling_size_MHz": 0.189, "highest_NQR_line_MHz": 0.143}, "H3": {"Vzz_1e21_V_per_m2": 2.77, "asymmetry": 0.02, "isotope": "2H", "quadrupole_coupling_size_MHz": 0.191, "highest_NQR_line_MHz": 0.145}, "H4": {"Vzz_1e21_V_per_m2": 2.81, "asymmetry": 0.02, "isotope": "2H", "quadrupole_coupling_size_MHz": 0.194, "highest_NQR_line_MHz": 0.147}, "H5": {"Vzz_1e21_V_per_m2": 2.77, "asymmetry": 0.06, "isotope": "2H", "quadrupole_coupling_size_MHz": 0.191, "highest_NQR_line_MHz": 0.146}, "H6": {"Vzz_1e21_V_per_m2": 2.87, "asymmetry": 0.07, "isotope": "2H", "quadrupole_coupling_size_MHz": 0.198, "highest_NQR_line_MHz": 0.152}, "H7": {"Vzz_1e21_V_per_m2": 2.86, "asymmetry": 0.03, "isotope": "2H", "quadrupole_coupling_size_MHz": 0.198, "highest_NQR_line_MHz": 0.15}, "H8": {"Vzz_1e21_V_per_m2": 2.78, "asymmetry": 0.03, "isotope": "2H", "quadrupole_coupling_size_MHz": 0.192, "highest_NQR_line_MHz": 0.146}, "H9": {"Vzz_1e21_V_per_m2": 2.8, "asymmetry": 0.03, "isotope": "2H", "quadrupole_coupling_size_MHz": 0.194, "highest_NQR_line_MHz": 0.147}, "H10": {"Vzz_1e21_V_per_m2": 2.88, "asymmetry": 0.03, "isotope": "2H", "quadrupole_coupling_size_MHz": 0.199, "highest_NQR_line_MHz": 0.151}, "H11": {"Vzz_1e21_V_per_m2": 2.85, "asymmetry": 0.03, "isotope": "2H", "quadrupole_coupling_size_MHz": 0.197, "highest_NQR_line_MHz": 0.149}, "H12": {"Vzz_1e21_V_per_m2": 2.87, "asymmetry": 0.03, "isotope": "2H", "quadrupole_coupling_size_MHz": 0.199, "highest_NQR_line_MHz": 0.15}, "H13": {"Vzz_1e21_V_per_m2": 2.74, "asymmetry": 0.07, "isotope": "2H", "quadrupole_coupling_size_MHz": 0.189, "highest_NQR_line_MHz": 0.145}, "H14": {"Vzz_1e21_V_per_m2": 2.89, "asymmetry": 0.07, "isotope": "2H", "quadrupole_coupling_size_MHz": 0.2, "highest_NQR_line_MHz": 0.154}, "H15": {"Vzz_1e21_V_per_m2": 2.93, "asymmetry": 0.07, "isotope": "2H", "quadrupole_coupling_size_MHz": 0.203, "highest_NQR_line_MHz": 0.155}, "H16": {"Vzz_1e21_V_per_m2": 2.63, "asymmetry": 0.07, "isotope": "2H", "quadrupole_coupling_size_MHz": 0.182, "highest_NQR_line_MHz": 0.14}, "H17": {"Vzz_1e21_V_per_m2": 2.85, "asymmetry": 0.02, "isotope": "2H", "quadrupole_coupling_size_MHz": 0.197, "highest_NQR_line_MHz": 0.149}, "H18": {"Vzz_1e21_V_per_m2": 2.68, "asymmetry": 0.08, "isotope": "2H", "quadrupole_coupling_size_MHz": 0.185, "highest_NQR_line_MHz": 0.142}, "H19": {"Vzz_1e21_V_per_m2": 2.82, "asymmetry": 0.03, "isotope": "2H", "quadrupole_coupling_size_MHz": 0.195, "highest_NQR_line_MHz": 0.148}, "H20": {"Vzz_1e21_V_per_m2": 2.71, "asymmetry": 0.07, "isotope": "2H", "quadrupole_coupling_size_MHz": 0.188, "highest_NQR_line_MHz": 0.144}, "H21": {"Vzz_1e21_V_per_m2": 2.81, "asymmetry": 0.06, "isotope": "2H", "quadrupole_coupling_size_MHz": 0.194, "highest_NQR_line_MHz": 0.149}, "Cu": {"Vzz_1e21_V_per_m2": -11.9, "asymmetry": 0.26, "Vzz_axis": "towards a neighbouring N", "isotope": "63Cu", "quadrupole_coupling_size_MHz": 63.1, "highest_NQR_line_MHz": 31.9}, "Si": {"Vzz_1e21_V_per_m2": 4.07, "asymmetry": 0.46}, "C1": {"Vzz_1e21_V_per_m2": -0.51, "asymmetry": 0.81}, "C2": {"Vzz_1e21_V_per_m2": -2.45, "asymmetry": 0.62}, "C3": {"Vzz_1e21_V_per_m2": 2.21, "asymmetry": 0.5}, "C4": {"Vzz_1e21_V_per_m2": 0.48, "asymmetry": 0.37}, "C5": {"Vzz_1e21_V_per_m2": 2.35, "asymmetry": 0.45}, "C6": {"Vzz_1e21_V_per_m2": 2.52, "asymmetry": 0.3}, "C7": {"Vzz_1e21_V_per_m2": 2.48, "asymmetry": 0.29}, "C8": {"Vzz_1e21_V_per_m2": 2.34, "asymmetry": 0.34}, "C9": {"Vzz_1e21_V_per_m2": -1.19, "asymmetry": 0.19}, "C10": {"Vzz_1e21_V_per_m2": 2.96, "asymmetry": 0.15}, "C11": {"Vzz_1e21_V_per_m2": -1.1, "asymmetry": 0.2}, "C12": {"Vzz_1e21_V_per_m2": 2.88, "asymmetry": 0.06}}}, "structure": {"cell": {"a": 8.065, "b": 8.372, "c": 10.676, "alpha": 93.93, "beta": 98.32, "gamma": 112.81}, "sites": [["N", "2i", 0.0065, 0.3566, 0.3142], ["N", "2i", 0.3077, 0.6069, 0.6251], ["H", "2i", 0.0923, 0.9332, 0.2239], ["H", "2i", 0.0461, 0.6621, 0.1497], ["H", "2i", 0.0767, 0.0733, 0.3507], ["H", "2i", 0.1113, 0.0379, 0.7741], ["H", "2i", 0.1745, 0.4195, 0.7403], ["H", "2i", 0.1956, 0.0417, 0.0424], ["H", "2i", 0.2359, 0.8707, 0.4714], ["H", "2i", 0.1974, 0.6898, 0.2936], ["H", "2i", 0.2842, 0.7655, 0.1548], ["H", "2i", 0.2094, 0.0177, 0.5848], ["H", "2i", 0.2707, 0.8059, 0.9209], ["H", "2i", 0.3771, 1.0055, 0.8623], ["H", "2i", 0.3448, 0.379, 0.671], ["H", "2i", 0.3301, 0.5806, 0.0021], ["H", "2i", 0.3369, 0.2964, 0.929], ["H", "2i", 0.4119, 0.546, 0.8022], ["H", "2i", 0.4244, 1.0067, 0.591], ["H", "2i", 0.4136, 0.2117, 0.3149], ["H", "2i", 0.4808, 0.8557, 0.8681], ["H", "2i", 0.4456, 0.3978, 0.4188], ["H", "2i", 0.4961, 0.7691, 0.5197], ["Cu", "2i", 0.1435, 0.4832, 0.4681], ["Si", "2i", 0.2174, 0.7609, 0.684], ["C", "2i", 0.038, 0.0297, 0.2477], ["C", "2i", 0.0975, 0.3416, 0.2143], ["C", "2i", 0.1085, 0.1817, 0.1752], ["C", "2i", 0.1783, 0.6606, 0.1896], ["C", "2i", 0.1823, 0.4871, 0.1512], ["C", "2i", 0.1923, 0.1669, 0.0722], ["C", "2i", 0.2672, 0.468, 0.0499], ["C", "2i", 0.2709, 0.3087, 0.0085], ["C", "2i", 0.2766, 0.9286, 0.5718], ["C", "2i", 0.3093, 0.4802, 0.7154], ["C", "2i", 0.3487, 0.8661, 0.8486], ["C", "2i", 0.4965, 0.6977, 0.601]], "relaxed_in": "r²SCAN+rVV10", "starting_structure": "a measured one from the Crystallography Open Database"}, "ground_state": {"method": "r²SCAN+rVV10", "program": "dft", "energy_above_hull_meV_per_atom": 152, "magnetic_order": "none"}, "notes_on_the_results": {"notes": ["By Löwdin's projections, Cu's d orbitals hold 9.70 electrons, and dxy + dx²−y² − (dxz + dyz)/2 − dz² is +0.26, with z along the axis of Vzz. These counts move charge from anions to cations, so they compare only between sites with like neighbours, and to about 0.03 electron. A positive imbalance makes Vzz more positive, but uneven p orbitals, which aren't counted, often outweigh it.", "Where the asymmetry is near 1, Vzz's sign and axis say little.", "The remaining notes are on the crystal's structure and ground state.", "Its volume ends 6% smaller than in the measured structure from which it began. The calculation leaves out thermal and zero-point expansion."]}, "run_times": {"this_property": ["r²SCAN+rVV10 single point with electric field gradients (74 atoms, 60 k-points): 53 s on 16 vCPUs (AMD EPYC).", "r²SCAN+rVV10 single point (74 atoms, 60 k-points): 63 s on 16 vCPUs (Intel Xeon).", "Together these used 31 vCPU-minutes."]}}